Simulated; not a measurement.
{"formula": "SrCeN2", "space_group": "R-3m", "property": "phonon spectrum", "method": {"name": "harmonic phonons by finite displacements in r²SCAN", "program": "The DFT code for the forces and phonopy 4.13 for the interpolation, with our own scripts for the force constants and sums", "known_error": "In our tests of r²SCAN on insulators without moments, the highest optical frequency at Γ, without any longitudinal shift, was typically 1.3% from the measured one (91 crystals) and the entropy at 298 K 1.2% (62), with nine in ten within about 6 and 4%, but one soft polar mode was 30% too low."}, "notes": ["The force constants are from frozen waves at 8 distinct wavevectors, on a superlattice that is at least 14 Å across.", "The LO–TO splitting is from Born charges and ε∞ found by perturbation theory with r²SCAN.", "The optical frequencies at Γ are without the shift of the longitudinal modes.", "The sums over the modes are given whether or not the crystal survives to each temperature, and leave out anharmonicity and thermal expansion.", "An instability between the calculated wavevectors could be missed, as could a weak one to a uniform strain.", "The Debye temperature is that of a Debye spectrum with the same mean frequency, and can lie far from the usual one, which rests on the sound waves.", "The dispersion's lines are in the reciprocal axes of the conventional cell, and run from Γ up to the wave that doubles the primitive cell. A point with * is interpolated, which is least sure for the lowest branches, and can make a real mode imaginary. At ζ = 0 the longitudinal modes have their shift for that direction.", "Wavevectors q are in the reciprocal axes of the conventional cell.", "The remaining notes are on the crystal's structure and ground state.", "The gap in r²SCAN is typically 20 to 30% too narrow, by our tests."], "structure": {"cell": {"a": 3.638, "c": 17.948}, "sites": [["Sr", "3a", 0, 0, 0], ["Ce", "3b", 0, 0, 0.5], ["N", "6c", 0, 0, 0.2357]], "relaxed_in": "r²SCAN", "starting_structure": "a measured one from the Crystallography Open Database"}, "values": {"has_imaginary_modes": false, "highest_frequency_cm-1": 514, "optical_frequencies_at_gamma_cm-1": [97, 97, 175, 175, 185, 247, 247, 280, 498], "highest_longitudinal_frequency_at_gamma_cm-1": 509, "frequencies_at_zone_boundary_cm-1": {"q = (0, 0, 3/2)": [65, 65, 77, 77, 136, 173, 210, 210, 222, 222, 494, 505], "q = (0, 1/2, 1)": [94, 94, 128, 135, 173, 217, 221, 248, 265, 309, 339, 510], "q = (1/2, 0, 1/2)": [107, 117, 122, 141, 176, 214, 231, 240, 308, 322, 358, 480]}, "dispersion_cm-1": {"(ζ, 0, 0)": {"ζ = 0": [0, 0, 0, 97, 97, 175, 185, 247, 247, 280, 498, 509], "ζ = 3/8*": [93, 95, 119, 160, 166, 200, 229, 237, 291, 320, 364, 501], "ζ = 3/4": [92, 95, 96, 137, 138, 181, 208, 242, 243, 290, 441, 494], "ζ = 9/8*": [58, 80, 95, 100, 119, 177, 200, 228, 232, 265, 481, 499], "ζ = 3/2": [94, 94, 128, 135, 173, 217, 221, 248, 265, 309, 339, 510]}, "(ζ, ζ, 0)": {"ζ = 0": [0, 0, 0, 97, 97, 175, 185, 247, 247, 280, 498, 509], "ζ = 1/6*": [69, 99, 122, 141, 160, 174, 221, 258, 263, 302, 411, 506], "ζ = 1/4": [94, 133, 149, 156, 159, 189, 249, 271, 301, 307, 341, 490], "ζ = 1/3*": [106, 131, 148, 158, 180, 184, 266, 274, 293, 315, 343, 476], "ζ = 1/2": [94, 94, 128, 135, 173, 217, 221, 248, 265, 309, 339, 510]}, "(0, 0, ζ)": {"ζ = 0": [0, 0, 0, 97, 97, 175, 175, 229, 247, 247, 494, 498], "ζ = 3/8*": [22, 22, 42, 95, 95, 178, 178, 223, 245, 245, 494, 500], "ζ = 3/4*": [41, 41, 82, 90, 90, 186, 186, 208, 240, 240, 493, 503], "ζ = 9/8*": [57, 57, 83, 83, 117, 187, 199, 199, 231, 231, 494, 504], "ζ = 3/2": [65, 65, 77, 77, 136, 173, 210, 210, 222, 222, 494, 505]}}, "density_of_states": {"bin_width_cm-1": 40, "percent_of_modes": [0, 3, 17, 16, 12, 10, 14, 10, 3, 2, 2, 2, 8]}, "mean_frequency_cm-1": 228, "mean_frequency_by_element_cm-1": {"Sr": 135, "Ce": 148, "N": 314}, "debye_temperature_of_the_mean_frequency_K": 437, "widest_gap_cm-1": 0, "zero_point_energy_meV_per_atom": 42.4, "vibrational_free_energy_meV_per_atom": {"50 K": 42, "100 K": 40, "200 K": 25, "298 K": 1, "600 K": -113, "1000 K": -323}, "vibrational_entropy_J_per_K_mol_atoms": {"50 K": 2.0, "100 K": 7.9, "200 K": 19.2, "298 K": 27.6, "600 K": 43.9, "1000 K": 56.4}, "isochoric_heat_capacity_J_per_K_mol_atoms": {"50 K": 4.9, "100 K": 12.4, "200 K": 19.6, "298 K": 22.2, "600 K": 24.2, "1000 K": 24.7}, "isochoric_specific_heat_at_298_K_J_per_g_K": 0.347, "mean_on_site_force_constant_N_per_m": {"Sr": 104, "Ce": 219, "N": 90}, "rms_displacement_along_one_axis_at_298_K_Å": {"Sr": 0.081, "Ce": 0.065, "N": 0.093}, "rms_displacement_along_one_axis_at_0_K_Å": {"Sr": 0.04, "Ce": 0.031, "N": 0.065}, "rms_displacement_by_axis_at_298_K_Å": {"Sr": {"c": 0.077, "perpendicular to c": 0.082}, "Ce": {"c": 0.071, "perpendicular to c": 0.062}, "N": {"c": 0.086, "perpendicular to c": 0.096}}}, "ground_state": {"method": "r²SCAN", "program": "dft", "energy_above_hull_meV_per_atom": 0, "magnetic_order": "none"}, "notes_on_the_results": {"notes": ["The zone's boundary is listed only where a wave doubles the cell. The softest mode there has 95% of its kinetic energy on Ce, and moves the atoms mostly perpendicular to c. Ce moves furthest.", "The spectrum has no gap wider than 6 cm⁻¹."]}, "run_times": {"this_property": ["r²SCAN single point, 19 runs: from 18 s (4 atoms, 512 k-points) to 98 s (8 atoms, 256 k-points) on 4 vCPUs (AMD EPYC), summing to 25 min.", "r²SCAN single point, 15 runs (16 atoms, 128 k-points): 32 to 54 s each on 16 vCPUs (AMD EPYC), summing to 11 min.", "r²SCAN DFPT permittivity and Born charges with their ground state (4 atoms, 242 k-points, 1,936-point k-mesh for the field's response in a reduced basis, 3,872-point k-mesh for the sum of the electric susceptibility): 6.6 min on 4 vCPUs (Intel Xeon).", "phonopy, phonon spectrum and thermal properties from given force constants (4 atoms): 2 s on 4 vCPUs (Intel Xeon).", "phonopy, phonon density of states from given force constants (4 atoms): 2 s on 4 vCPUs (Intel Xeon).", "phonopy, phonon dispersion from given force constants (4 atoms): 1 s on 4 vCPUs (Intel Xeon).", "Together these used 5.0 vCPU-hours."]}}